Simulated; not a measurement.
{"material": "amorphous Al₂O₃", "defect": "interstitial H", "method": "These results are calculated by density functional theory, in the hybrid HSE06 unless a key names another functional. The film is modelled by 6 periodic cells, with no surface, which were chosen from 8 for a low energy and a wide gap. First the learned potential PET-MAD-S 1.6 quenched them from the melt at about 60 K/ps, with springs to keep hot anions from pairing. r²SCAN then aged each by keeping whichever of over 100 local disturbances lowered it, and r²SCAN+rVV10 relaxed it to zero stress. Plain r²SCAN then relaxed its atoms once more. Each site is a random hollow of a cell. The film only relaxes about the defect, and isn't melted or annealed with it, so an impurity that was there during growth may be bonded otherwise. The search can move the defect by a bond or more, and to another place at each charge. Our plane-wave PAW DFT code relaxed each charge at fixed volume and spin, first in r²SCAN (500 eV) from distorted starts and from the neighbouring charges' structures, and then in HSE06 (450 eV) from the best of those, at the k-point (¼, ¼, ¼), with Γ too for the band edges. Spin–orbit coupling and zero-point motion are left out. Charged cells have Kumagai and Oba's correction, and vertical levels that of Gake et al., both in our own code, with the film's dielectric constants from perturbation theory in r²SCAN, at Γ in one to three of its cells.", "known_error": "In our tests, mostly on vacancies, H and main-group guests in oxides and nitrides, a site's thermodynamic level in HSE06 moved by 0.05 eV in VASP at the same structures (root mean square), by 0.2 in a cell four times as large, and by 0.2 with 60% more starts, which moved a mean of six sites by 0.1. Most hardly moved, and a few by 1 eV or more. Those starts moved HSE06's vertical levels by 0.4 eV, and formation energies in both HSE06 and r²SCAN by 0.2, apart from two sites in Si₃N₄. Where we compared them, HSE06's gaps of such cells lay from about 1.5 eV under measured ones (SiO₂ and AlN) to about 1 over (Nb₂O₅), so whether a level near an edge is in a real film's gap isn't settled.", "check_against_measurements": "In HSE06, eleven vertical levels in amorphous oxides were 0.9 eV from measured absorption, photoemission and detrapping energies (root mean square), which misses our bar of 0.6, though an absorption also has the attraction that these leave out. The error in a change was 1.2 eV, against 2.1 for predicting none. HSE06's thermodynamic levels in two silicate glasses failed against redox potentials in melts: under 80% of pairs were in order, and changes were worse than predicting none. A melt compensates each charge and these cells don't, and the errors follow the defect's charge, by about 1 eV for each unit.", "definitions": "A level is the Fermi level at which two relaxed charges are equal in energy, whatever barrier lies between them. A vertical level keeps the atoms of its first charge, and has no attraction between electron and hole. Each method's edges are its own highest filled and lowest empty levels of the same cell with nothing added. They can be tail states, and they and the film's own traps can lie on the miscoordinated atoms that a fast quench leaves. U is the level at which a charge gains an electron less that at which it loses one. It is given only at sites where every carrier is on or beside the defect, so its mean needn't be the difference of the mean levels. A carrier counts as spread if under about half of it lies in a sphere of 15 atoms' volume. So small a cell can't hold a shallow, hydrogen-like state. A state with no unpaired electron is spin-restricted. Each method has its own state of each charge, which is the lowest that it found, except that one with a spread carrier has to be 0.7 eV lower to count, and one with a carrier trapped elsewhere 0.5 eV. Charges that weren't tried can be lower, as the film itself can trap further carriers. A bond is any contact within 0.45 Å of the covalent radii's sum that no third atom bridges at over 80°. Formation energies have the Fermi level at the method's own valence edge, and exchange atoms with H₂ molecules. They leave out what the glass itself gained, where undoing the defect shows a gain. An atom's spin or share is that in its Voronoi cell.", "charges_tried": ["+1", "0", "−1"], "site": "10 of 12", "place_angstrom": [0.4, 5.35, 5.81], "the_host_cells_atoms_by_number_of_bonds_in_r2scan": {"Al": {"4": 21, "5": 19, "6": 4}, "O": {"2": 3, "3": 55, "4": 8}}, "structure_before_relaxing_made_from_the_r2scan_host": {"lattice_angstrom": [[10.424, -0.027, -0.093], [-0.027, 10.313, 0.183], [-0.093, 0.183, 10.787]], "positions_angstrom": {"Al1": [9.85, 7.89, 7.23], "Al2": [8.38, 10.27, 3.46], "Al3": [8.18, 6.14, 5.24], "Al4": [0.93, 5.05, 7.98], "Al5": [5.69, 5.9, 3.45], "Al6": [1.79, 2.8, 6.66], "Al7": [2.08, 7.62, 9.2], "Al8": [0.08, 8.21, 1.06], "Al9": [9.79, 3.28, 1.02], "Al10": [8.71, 2.98, 4.95], "Al11": [10.12, 2.55, 9.22], "Al12": [8.47, 6.77, 2.45], "Al13": [10.08, 0.54, 0.66], "Al14": [3.24, 4.98, 10.33], "Al15": [7.33, 9.26, 1.21], "Al16": [2.07, 2.69, 1.3], "Al17": [3.7, 8.1, 3.71], "Al18": [0.57, 10.31, 8.27], "Al19": [4.55, 8.71, 7.82], "Al20": [1.11, 3.77, 4.0], "Al21": [7.0, 4.53, 1.14], "Al22": [7.27, 2.22, 7.83], "Al23": [0.56, 6.94, 4.16], "Al24": [3.09, 0.66, 7.78], "Al25": [1.94, 8.87, 6.0], "Al26": [5.42, 0.74, 9.89], "Al27": [2.8, 9.81, 0.2], "Al28": [8.32, 0.25, 6.35], "Al29": [4.83, 7.76, 10.85], "Al30": [5.78, 5.76, 9.36], "Al31": [1.36, 9.85, 2.83], "Al32": [8.49, 5.01, 8.98], "Al33": [4.83, 2.98, 2.82], "Al34": [5.96, 4.3, 5.68], "Al35": [7.58, 2.14, 2.01], "Al36": [8.29, 9.9, 9.42], "Al37": [4.92, 10.07, 2.38], "Al38": [0.58, 5.84, 0.12], "Al39": [6.44, 8.54, 5.09], "Al40": [7.16, 7.53, 7.83], "Al41": [3.32, 6.19, 6.44], "Al42": [2.79, 5.4, 2.52], "Al43": [4.75, 3.17, 8.2], "Al44": [2.83, 1.24, 3.98], "O45": [5.56, 4.17, 3.92], "O46": [1.97, 10.01, 4.57], "O47": [4.52, 1.31, 3.33], "O48": [7.72, 4.46, 5.35], "O49": [6.88, 5.97, 2.14], "O50": [10.33, 3.52, 5.09], "O51": [4.58, 10.24, 8.76], "O52": [5.96, 8.41, 6.79], "O53": [3.22, 9.2, 2.4], "O54": [8.24, 1.85, 3.64], "O55": [3.39, 2.39, 7.51], "O56": [9.81, 0.73, 9.14], "O57": [4.82, 5.53, 5.99], "O58": [9.09, 9.28, 0.43], "O59": [5.7, 8.5, 1.32], "O60": [8.51, 8.28, 8.72], "O61": [3.24, 8.37, 10.4], "O62": [0.69, 3.5, 2.28], "O63": [7.19, 5.14, 10.3], "O64": [3.4, 7.29, 7.88], "O65": [0.7, 7.7, 10.39], "O66": [2.95, 3.34, 10.73], "O67": [8.33, 1.98, 6.3], "O68": [3.35, 9.64, 6.79], "O69": [8.52, 3.22, 8.68], "O70": [0.81, 8.07, 2.81], "O71": [9.85, 5.92, 7.98], "O72": [3.28, 3.71, 2.51], "O73": [7.43, 0.41, 7.87], "O74": [9.67, 6.57, 1.18], "O75": [8.33, 7.39, 6.39], "O76": [7.07, 5.76, 8.03], "O77": [0.75, 3.31, 8.11], "O78": [4.43, 4.73, 8.86], "O79": [4.77, 5.8, 0.14], "O80": [2.07, 4.93, 6.65], "O81": [6.86, 10.19, 10.44], "O82": [9.73, 9.74, 6.96], "O83": [2.08, 0.24, 9.22], "O84": [9.32, 6.28, 3.92], "O85": [8.41, 3.87, 1.92], "O86": [2.13, 5.55, 0.95], "O87": [8.74, 1.76, 0.73], "O88": [8.11, 8.49, 2.66], "O89": [1.13, 9.77, 0.95], "O90": [5.97, 3.09, 6.9], "O91": [7.7, 9.79, 5.05], "O92": [1.84, 5.76, 9.33], "O93": [1.09, 8.53, 7.98], "O94": [2.3, 2.68, 4.87], "O95": [6.9, 0.36, 2.12], "O96": [0.58, 2.12, 0.19], "O97": [2.08, 1.26, 2.37], "O98": [9.89, 4.59, 10.34], "O99": [0.5, 7.74, 5.73], "O100": [5.18, 9.02, 3.98], "O101": [2.96, 7.53, 5.2], "O102": [1.43, 1.04, 6.93], "O103": [5.89, 2.27, 9.2], "O104": [5.72, 7.63, 9.23], "O105": [1.58, 5.5, 3.81], "O106": [10.02, 0.15, 2.51], "O107": [4.37, 0.39, 0.47], "O108": [6.69, 6.85, 4.54], "O109": [6.06, 3.04, 1.57], "O110": [4.11, 6.49, 2.99], "H111": [0.4, 5.35, 5.81]}}, "gap_in_hse06_ev": 5.44, "gap_in_r2scan_ev": 4.34, "levels": [{"charges": "+1/0", "above_valence_edge_in_hse06_ev": 5.03, "below_conduction_edge_in_hse06_ev": 0.41, "above_valence_edge_in_r2scan_ev": 3.95}, {"charges": "0/−1", "above_valence_edge_in_hse06_ev": 2.18, "below_conduction_edge_in_hse06_ev": 3.26, "above_valence_edge_in_r2scan_ev": 1.37}, {"charges": "+1/−1", "above_valence_edge_in_hse06_ev": 3.6, "below_conduction_edge_in_hse06_ev": 1.83, "above_valence_edge_in_r2scan_ev": 2.66}], "vertical_levels": [{"from_charge": "0", "to_charge": "+1", "above_valence_edge_in_hse06_ev": 0.46, "below_conduction_edge_in_hse06_ev": 4.98}, {"from_charge": "0", "to_charge": "−1", "above_valence_edge_in_hse06_ev": 5.26, "below_conduction_edge_in_hse06_ev": 0.18}, {"from_charge": "−1", "to_charge": "0", "above_valence_edge_in_hse06_ev": -0.08, "below_conduction_edge_in_hse06_ev": 5.52, "notes_on_hse06": ["Here it lies within the valence band."]}], "u_by_charge_in_hse06_ev": {"0": -2.85}, "states_in_hse06": [{"charge": "+1", "unpaired_electrons": 0, "carriers": "on or beside the defect", "lowest_of_the_charges_tried_at_fermi_levels": "below 3.60 eV", "formation_energy_in_hse06_ev": -2.63, "formation_energy_in_r2scan_ev": -1.67, "correction_included_in_hse06_ev": 0.26, "bonds_of_the_added_H": "O at 0.98 Å", "unpaired_electrons_tried_in_either_method": [0], "starts": {"HSE06": 1, "r²SCAN": 25}, "largest_force_ev_per_angstrom": 0.014, "relaxed_positions_of_atoms_that_moved_over_0.15_angstrom": {"Al6": [1.92, 2.79, 6.77], "Al10": [8.57, 2.98, 4.84], "Al20": [1.3, 3.75, 3.81], "O50": [10.12, 3.8, 4.57], "O72": [3.13, 3.76, 2.72], "O94": [2.13, 2.62, 4.94], "H111": [-0.61, 4.7, 4.32]}}, {"charge": "0", "unpaired_electrons": 1, "carriers": "on or beside the defect", "formation_energy_in_hse06_ev": 2.4, "formation_energy_in_r2scan_ev": 2.29, "bonds_of_the_added_H": "none", "atoms_with_most_spin": [{"atom": "H111", "spin": 0.59}, {"atom": "O50", "spin": 0.19, "from_the_added_atom_angstrom": 1.6, "bonds": "Al at 1.72, Al at 1.73 Å"}], "unpaired_electrons_tried_in_either_method": [1], "starts": {"HSE06": 2, "r²SCAN": 28}, "largest_force_ev_per_angstrom": 0.016, "relaxed_positions_of_atoms_that_moved_over_0.15_angstrom": {"O50": [10.24, 3.59, 4.99], "H111": [-0.48, 4.98, 5.83]}}, {"charge": "−1", "unpaired_electrons": 0, "lowest_of_the_charges_tried_at_fermi_levels": "above 3.60 eV", "formation_energy_in_hse06_ev": 4.58, "formation_energy_in_r2scan_ev": 3.65, "correction_included_in_hse06_ev": 0.16, "bonds_of_the_added_H": "Al at 1.83, Al at 1.83 Å", "unpaired_electrons_tried_in_either_method": [0], "starts": {"HSE06": 1, "r²SCAN": 15}, "largest_force_ev_per_angstrom": 0.033, "relaxed_positions_of_atoms_that_moved_over_0.15_angstrom": {"Al1": [9.82, 8.15, 7.12], "Al3": [8.48, 6.02, 5.38], "Al4": [0.67, 5.12, 7.79], "Al9": [9.82, 3.2, 1.16], "Al11": [10.09, 2.68, 9.33], "Al32": [8.37, 4.94, 9.14], "Al38": [0.42, 5.81, -0.23], "Al39": [6.52, 8.41, 5.12], "O50": [10.41, 3.32, 5.08], "O60": [8.52, 8.42, 8.66], "O63": [7.07, 5.08, 10.39], "O71": [9.79, 5.93, 8.66], "O82": [9.71, 9.93, 6.91], "O86": [1.99, 5.5, 0.84], "O92": [1.78, 5.79, 9.19], "O98": [9.83, 4.36, 10.46], "O99": [0.46, 7.9, 5.66], "O108": [6.82, 6.74, 4.61], "H111": [-0.46, 5.52, 6.4]}}]}